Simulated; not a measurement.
{"formula": "Mg2ZnS3", "space_group": "Cc", "property": "point defect", "of": {"defect": "Al on Mg's site", "site": ["Mg", "4a", 0, 0.0836, 0]}, "method": {"name": "DD-RSH-CAM supercell at one k-point, with the atoms held where r²SCAN left them after a search in PBEsol, and corrected for its size", "program": "VASP 6.6.1, with our DFT code for the band gap and the permittivities, and pydefect 0.10.1 for the correction", "known_error": "Seventeen donors' levels were 0.19 eV from measured ones on average, but the six deeper than 0.1 eV were 0.4 off and the worst 1.7."}, "notes": ["Only the nearest neighbours are listed, so longer bonds may be left out.", "The remaining notes are on the crystal's structure and ground state.", "The gap in r²SCAN is typically 20 to 30% too narrow, by our tests."], "caution": "Some of these results are doubtful; see the notes after them.", "values": {"host_band_gap_eV": 5.05, "stable_charges": [1, -1], "transition_levels": [{"charges": "+1/-1", "above_valence_band_eV": 4.65, "below_conduction_band_eV": 0.4}]}, "structure": {"cell": {"a": 6.821, "b": 11.833, "c": 6.811, "beta": 109.32}, "sites": [["Mg", "4a", 0, 0.0836, 0], ["Mg", "4a", 0.001, 0.2529, 0.5003], ["Zn", "4a", 0.0017, 0.4187, 0.0016], ["S", "4a", 0.3662, 0.4156, 0.1202], ["S", "4a", 0.3795, 0.2439, 0.6211], ["S", "4a", 0.3816, 0.0777, 0.1346]], "relaxed_in": "r²SCAN", "starting_structure": "a calculated one from the Alexandria database"}, "ground_state": {"method": "r²SCAN", "program": "our DFT code", "energy_above_hull_meV_per_atom": 31, "magnetic_order": "none"}, "notes_on_the_results": {"notes": ["Charges from +1 to −1 were calculated, in a supercell of 48 atoms whose images lie 10.4 Å apart. There, at one mean-value k-point, away from Γ, VASP relaxed 13 defect structures with PBEsol, and then, with r²SCAN, the best at each charge that the defect held. A relaxation stops, often at its first step in the second functional, once it is predicted to gain under 4 meV more in the first or 8 meV in the second, and that gain is counted. One that runs out of steps may have up to 50 meV left. The size correction (after Kumagai and Oba) uses a static permittivity of 7.0. Of two sites it is on the one that is lowest at a charge of +1, by 0.00 eV in PBEsol. Its other charges were started only there, and on another site its levels may differ.", "VASP then ran DD-RSH-CAM on three of the defect's structures and on the perfect cell, with the atoms held. Those are the states that were stable in r²SCAN or might become so, and the hybrid hasn't tested any other charge. The valence-band top is the perfect cell's highest level, moved by r²SCAN's step from its k-point to the true top, and the gap of 5.0 eV is DD-RSH-CAM's by our DFT code. DD-RSH-CAM's share of exact exchange falls from 100% at short range to 24% at long range, which is the inverse of the crystal's electronic permittivity, and is half way between at 0.4 Å.", "As the Fermi level rises through the gap, the defect's charge goes from +1 to −1. (+1/−1) lies 4.65 eV above the valence-band top and 0.40 eV below the conduction-band bottom. It takes more than one electron at once (negative U), and there the charge 0 lies 0.22 eV higher.", "Counting from the valence-band top, the study from r²SCAN's energies, in HSE06's gap of 4.1 eV, has (+1/0) at 3.83 eV; (0/−1) at 3.92 eV. That puts (+1/0) 0.27 eV and (0/−1) 0.18 eV below HSE06's conduction-band bottom. That study's energy at a charge of 0 isn't plain r²SCAN's, whose self-interaction tends to spread a carrier. The trapped electron's energy is taken from its orbital, as calculated in the same structure without that carrier. Not all of that study's levels are settled.", "At a charge of +1, it has 4 S at 2.29 Å, where Mg had 4 S at 2.45 Å. At a charge of −1, it has 4 S at 2.34 to 2.63 Å and 1 Zn at 2.52 Å, where Mg had 4 S at 2.45 Å, and lies 0.6 Å off the site, and one Zn atom has moved 1.3 Å towards the defect's site."]}, "run_times": {"this_property": ["Our DFT code, r²SCAN DFPT permittivity and Born charges with their ground state (12 atoms, 36 k-points, further k-points of its own for the field's response): 20 s on 16 vCPUs (AMD EPYC).", "Our DFT code, RPA@r²SCAN dielectric matrix at one q-point with its ground state (12 atoms, 3 k-points, 1,082 empty bands, 150 eV screening cutoff): 29 s on 16 vCPUs (AMD EPYC).", "Our DFT code, DD-RSH-CAM single point (12 atoms, 3×3×3 k-mesh): 61 s on 16 vCPUs (Intel Xeon).", "Our DFT code, DD-RSH-CAM's screened stand-in single point with band energies (12 atoms, 3×3×3 k-mesh, bands at 2 k-points): 72 s on 16 vCPUs (AMD EPYC).", "Our DFT code, r²SCAN single point (12 atoms, 36 k-points): 10 s on 4 vCPUs (Intel Xeon Platinum 8488C).", "Our DFT code, HSE06 single point with band energies (12 atoms, 3×3×3 k-mesh, bands at 2 k-points): 57 s on 16 vCPUs (AMD EPYC).", "Our DFT code, r²SCAN single point with band energies (12 atoms, 80 k-points, bands at 4 k-points): 16 s on 4 vCPUs (Intel Xeon 6975P-C).", "Our DFT code, r²SCAN DFPT Γ-point phonons, permittivity and Born charges with their ground state (12 atoms, 36 k-points, further k-points of its own for the field's response): 44 s on 16 vCPUs (AMD EPYC).", "pydefect, finite-size charge corrections, 17 runs: 2 to 5 s each on 4 vCPUs (AMD EPYC), summing to 52 s.", "Its runs, timed or not, include those on the perfect crystal, and the semilocal search for the defect's structures."]}}